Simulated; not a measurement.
{"formula": "FeRe2O8", "space_group": "C2/m", "property": "band gap", "method": {"name": "HSE06, without phonons or spin–orbit coupling, but for the values that name the coupling", "program": "dft", "known_error": "In our tests on 44 magnetic insulators of 3d metals, HSE06 missed the measured gap, mostly an edge of absorption, by 0.7 eV on average, and was usually too wide."}, "notes": ["The least direct gap is taken within one spin.", "HSE06's band edges were sought on its k-mesh, at points where the ground state's bands lie at or near their edges, and where its own levels pointed to a narrower gap. So a place that symmetry doesn't fix is usually taken from those bands, and is only rough.", "That is with the moments along c, and is only an estimate, since a magnet's band edges may be other states in the two methods.", "Coordinates of k are in the reciprocal axes of the conventional cell.", "The remaining notes are on the crystal's structure and ground state.", "r²SCAN+U+rVV10 can choose the wrong magnetic order, or give one to a crystal that really has none.", "With a U, an order of the d orbitals can distort a crystal far more than it really does."], "caution": "The crystal's structure or ground state is in some doubt; see the notes after the results.", "structure": {"cell": {"a": 9.744, "b": 5.896, "c": 5.529, "beta": 91.86}, "sites": [["Fe", "2a", 0, 0, 0], ["Re", "4i", 0.3268, 0, 0.3019], ["O", "4i", 0.1484, 0, 0.2706], ["O", "4i", 0.3664, 0, 0.6056], ["O", "8j", 0.1106, 0.2565, 0.8304]], "relaxed_in": "r²SCAN+U+rVV10 (U = 2.5 eV on Fe)", "starting_structure": "a calculated one, made by putting other elements into a structure from the Materials Project or the Crystallography Open Database and relaxing it with the learned potential PET-OMat"}, "values": {"band_gap_eV": 2.01, "gap_type": "indirect", "valence_top_at": "zone-boundary point k = (0.5, 0.5, 0)", "conduction_bottom_at": "zone-boundary point k = (0, 0, 0.5)", "least_direct_gap_eV": 2.27, "least_direct_gap_at": "near k = (0, 0.2, 0.5)", "band_gap_with_spin_orbit_eV": 2.0, "sizes_of_the_largest_moments_within_atomic_spheres_μB": {"Fe": 3.48}}, "ground_state": {"method": "r²SCAN+U+rVV10", "program": "dft", "energy_above_hull_meV_per_atom": 0, "band_gap_eV": 1.56, "band_gap_with_spin_orbit_eV": 1.55, "magnetic_order": "ferromagnetic", "kind_of_order_is_decided_in_this_method": false}, "notes_on_the_results": {"notes": ["Both edges belong to the minority spin.", "The gap with spin–orbit coupling is HSE06's, less the 0.01 eV that the coupling takes from the gap in r²SCAN+U+rVV10 on this structure.", "The remaining notes are on the crystal's structure and ground state.", "The crystal's relaxation moved far from the starting structure.", "The crystal's relaxation began in space group P-3m1 with 11 atoms in the primitive cell, and didn't keep that symmetry.", "The magnetic order is undecided, since the lowest states are too close to rank with confidence.", "The gap depends on the order: in r²SCAN+U+rVV10 and on the same k-points, another state, with opposed spins and no net moment, has a gap that is 0.09 eV wider."]}, "run_times": {"this_property": ["HSE06 single point with band energies, 2 runs (11 atoms, 50 k-points, bands at 8 k-points, spin-polarised): 28 to 32 s each on 16 vCPUs.", "PBEsol+U single point, 2 runs (11 atoms, 18 k-points, spin-polarised): 5 to 7 s each on 4 vCPUs (AMD EPYC).", "PBEsol+U search for the lowest filling of the orbitals (11 atoms, 18 k-points, spin-polarised, light settings): 23 s on 4 vCPUs (AMD EPYC).", "Together these used 18 vCPU-minutes."]}}